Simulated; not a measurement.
{"formula": "TiC", "space_group": "Fm-3m", "property": "the formation energy and the cohesive energy", "method": {"name": "the RPA on formation and cohesion, starting from the crystal as relaxed in r²SCAN", "program": "VASP 6.6.1", "as_run": ["VASP calculated the energy by the RPA, with exact exchange, on r²SCAN's orbitals, for the structure that r²SCAN relaxed, and moved no atom."], "by_quantity": ["formation energy: RPA; from hcp Ti", "cohesive energy: RPA"], "in_general": "Exact exchange plus correlation in the random-phase approximation (RPA), on r²SCAN's orbitals, for the relaxed crystal, its elements and most free atoms, without vibrations. It takes metals and magnets. In our tests it missed 41 measured formation enthalpies by 0.05 eV per atom on average, and r²SCAN by 0.07. Twelve light insulators' cohesive energies were 0.1 to 0.4 eV per atom below the measurements in Goldzak et al. (2022). VASP gives the exchange and correlation energies. In a second check, our DFT code repeats them for the crystal and most elements, but no free atom. Our own scripts combine and extrapolate runs with several cutoffs, k-meshes, boxes and frozen cores.", "caveats": ["The error is judged from the changes with the k-mesh and from tests against a second program. The cohesive energy's error also has an allowance for the free atoms, which is largest, and partly a guess, for an open d shell. Both errors leave out the RPA's own error.", "The RPA's orbitals, r²SCAN's and not PBEsol's, were chosen here partly because they matched measured energies and volumes slightly better, in tests that may have included this crystal."]}, "notes": ["VASP calculated the energy by the RPA, with exact exchange, on r²SCAN's orbitals, for the structure that r²SCAN relaxed, and moved no atom.", "The error is judged from the changes with the k-mesh and from tests against a second program. The cohesive energy's error also has an allowance for the free atoms, which is largest, and partly a guess, for an open d shell. Both errors leave out the RPA's own error. Between two forms of one formula the elements cancel, which usually leaves an error of 0.01 to 0.025 eV per atom. The calculations went as far as 216 k-points for TiC."], "values": {"formation_energy_by_the_RPA_in_eV_per_atom": "-0.91 (from hcp Ti)", "cohesive_energy_by_the_RPA_in_eV_per_atom": 6.75}, "structure": {"cell": {"a": 4.328}, "sites": [["Ti", "4a", 0, 0, 0], ["C", "4b", 0.5, 0.5, 0.5]], "relaxed_in": "r²SCAN", "starting_structure": "a measured one from the Crystallography Open Database"}, "notes_on_the_results": {"notes": ["Formation energy by the RPA: −0.91 ± 0.03 eV per atom, from hcp Ti (space group P6_3/mmc) and graphite (space group P6_3/mmc), whose energies were found beforehand. Solid Ti and C are as r²SCAN+rVV10 relaxed them.", "r²SCAN itself gives a formation energy of −0.980 eV per atom, from ω-Ti (space group P6/mmm, lower in r²SCAN than its usual form). From the RPA's forms of the elements it would give about −0.99.", "Cohesive energy by the RPA: 6.75 ± 0.31 eV per atom, from free atoms, without zero-point motion. For comparison, it gives 4.6 ± 0.6 for hcp Ti and 7.10 for graphite, in eV per atom.", "r²SCAN itself gives a cohesive energy of 7.13 eV per atom."], "on_the_method": {"uncertainty_of_the_calculation": {"formation energy": "0.03 eV per atom", "cohesive energy": "0.31 eV per atom"}}}, "run_times": {"this_calculation": ["Choice of k-meshes: 2 s on 4 vCPUs (AMD EPYC).", "VASP, r²SCAN ground state (2 atoms, 18×18×18 k-mesh): 42 s on 16 vCPUs (AMD EPYC).", "VASP, RPA@r²SCAN total energy with its ground state (2 atoms, 32 k-points, 540 eV cutoff, all bands, 360 eV response cutoff): 47 s on 16 vCPUs (AMD EPYC).", "VASP, RPA@r²SCAN total energy at reduced cutoffs with its ground state, 3 runs (2 atoms, 400 eV cutoff, bands to 220 eV, 150 eV response cutoff): from 36 s (32 k-points) to 82 s (6×6×6 k-mesh) on 16 vCPUs, summing to 2.6 min.", "Together these used 66 vCPU-minutes."]}}